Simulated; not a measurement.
{"formula": "WFe2B4", "space_group": "Immm", "property": "relaxed structure and formation energy", "method": {"name": "r²SCAN", "program": "our DFT code", "known_error": "On magnetic metals in our tests, it missed measured formation enthalpies by 0.08 eV per atom and volumes by 2% on average. Its competing phases and elements may have used any of our builds. Put on one zero, their energies agreed within 0.13 meV per atom in nine of ten, but about one magnetic run in fifty ended in another state."}, "notes": ["A learned potential took the relaxation's first steps, and DFT finished it. No distortion of lower symmetry was looked for, except any that an order of spins or orbitals brings, so the crystal may be unstable against one.", "The values with spin–orbit coupling rest on a further run, with no atom moved and the spins started along c. All the others leave it out. In our tests on six compounds, our DFT code and VASP differed by 0.01 eV per atom on average in the coupling's effect on the formation energy.", "The hull is built from a list of measured and predicted phases of these elements, in the same method. Most of those were relaxed by a learned potential and then loosely by DFT, which in a few left the potential's cell as it was.", "In our tests the cohesive energies of 22 transition metals missed by 0.4 eV per atom on average, and a compound carries its elements' errors in proportion.", "The states at the Fermi level are averaged over about 0.1 eV.", "A label such as B1 counts that element's sites, in the structure's order.", "The formation energy is relative to bcc W, ferromagnetic bcc Fe and α-rhombohedral B.", "Our list of phases has no other structure of this formula, so none was compared.", "r²SCAN puts the magnetic metals Cr, Fe and Co too low in energy beside many of their compounds, so one that has been made can seem unstable, most of all where that element is among its competing phases. In our tests, the formation energies of CoSb, Co₂P, Zr₂Co, HfCo₂, FeGe, FeSi and Cr₃Si lay about 0.1 to 0.2 eV per atom above measured ones, but those of Pt's alloys with Cr or Fe (CrPt₃, FePt, FePt₃ and Fe₃Pt) lay about as far below.", "r²SCAN can give a metal moments that are too large, or that the real one lacks, and can choose the wrong order."], "caution": "Some of these results are doubtful; see the notes after them.", "structure": {"cell": {"a": 2.967, "b": 3.11, "c": 12.685}, "sites": [["W", "2a", 0, 0, 0], ["Fe", "4j", 0.5, 0, 0.184], ["B", "4i", 0, 0, 0.4271], ["B", "4j", 0.5, 0, 0.35]], "relaxed_in": "r²SCAN", "before_relaxation": {"source": "a calculated one, made by putting other elements into a structure from the Materials Project or the Crystallography Open Database and relaxing it with the learned potential PET-OMat", "space_group": "Immm", "cell": {"a": 2.986, "b": 3.098, "c": 12.577}, "sites": [["W", "2a", 0, 0, 0], ["Fe", "4j", 0.5, 0, 0.1843], ["B", "4i", 0, 0, 0.4256], ["B", "4j", 0.5, 0, 0.3481]]}}, "values": {"formation_energy_eV_per_atom": -0.253, "energy_above_hull_meV_per_atom": 56, "cohesive_energy_eV_per_atom": 6.26, "band_gap_eV": 0.0, "states_at_fermi_level_per_eV_per_atom": 0.3, "unenhanced_sommerfeld_coefficient_mJ_per_K2_per_mol_of_atoms": 0.72, "density_g_per_cm3": 9.61, "volume_Å3_per_atom": 8.36, "magnetic_order": "antiferromagnetic", "kind_of_order_is_decided_in_this_method": true, "net_moment_μB_per_formula_unit": 0.0, "formation_energy_with_spin_orbit_eV_per_atom": -0.242, "band_gap_with_spin_orbit_eV": 0.0, "states_at_fermi_level_with_spin_orbit_per_eV_per_atom": 0.31, "dimensions_of_bonding": 3, "is_polar": false, "nearest_neighbours_Å": {"B–B": 1.78, "Fe–B": 2.1, "W–B": 2.34}, "neighbours": {"W": "12 B (8 at 2.34 and 4 at 2.46 Å), 4 Fe at 2.77 Å and 4 W (2 at 2.97 and 2 at 3.11 Å)", "Fe": "7 B (2 at 2.10, 1 at 2.11 and 4 at 2.19 Å), 4 Fe at 2.72 Å and 2 W at 2.77 Å", "B1": "3 B (2 at 1.78 and 1 at 1.85 Å), 2 Fe at 2.10 Å and 4 W at 2.34 Å", "B2": "2 B at 1.78 Å (113° apart), 5 Fe (1 at 2.11 and 4 at 2.19 Å) and 2 W at 2.46 Å"}, "lowest_mixture_of_other_formulas": [{"formula": "FeB", "space_group": "Cmcm", "share_of_atoms": 0.571, "formation_energy_eV_per_atom": -0.265, "structure_is_from": "the Materials Project"}, {"formula": "WB2", "space_group": "P6_3/mmc", "share_of_atoms": 0.429, "formation_energy_eV_per_atom": -0.367, "structure_is_from": "our own calculations"}], "energy_above_that_mixture_meV_per_atom": 56}, "notes_on_the_results": {"notes": ["The relaxed crystal is itself among the listed phases, one built by analogy.", "In its magnetic order, a distortion strains the crystal by up to 0.2%, which is averaged out in the structure that is given."]}, "run_times": {"relaxation_and_ground_state": ["Our DFT code, r²SCAN single point, 27 runs: from 3 s (7 atoms, 800 k-points, light settings) to 43 s (14 atoms, 400 k-points, spin-polarised, light settings) on 4 vCPUs, summing to 8.9 min.", "Our DFT code, r²SCAN single point, 3 runs (spin-polarised): from 9 s (7 atoms, 1,600 k-points) to 30 s (14 atoms, 864 k-points) on 16 vCPUs, summing to 53 s.", "Our DFT code, r²SCAN relaxation, 8 runs (spin-polarised): from 13 s (7 atoms, 675 k-points, 6 steps) to 91 s (14 atoms, 288 k-points, 8 steps) on 4 vCPUs (Intel Xeon), summing to 6.6 min.", "Our DFT code, r²SCAN relaxation, 2 runs (7 atoms, 1,600 k-points, spin-polarised, 5 steps): 16 to 28 s each on 16 vCPUs.", "Our DFT code, r²SCAN single point (14 atoms, 400 k-points, spin-polarised, light settings): 67 s on 4 vCPUs (Intel Xeon Platinum 8259CL).", "Our DFT code, r²SCAN single point (14 atoms, 400 k-points, spin-polarised, light settings): 14 s on 16 vCPUs (AMD EPYC).", "Our DFT code, r²SCAN single point with band energies (14 atoms, 864 k-points, bands at 561 k-points, spin-polarised): 39 s on 16 vCPUs (AMD EPYC).", "Our DFT code, r²SCAN single point with density of states (14 atoms, 200 k-points, 1,600-point k-mesh for the density of states, spin-polarised): 32 s on 4 vCPUs (AMD EPYC).", "Our DFT code, r²SCAN+SOC single point with density of states (14 atoms, 200 k-points, 1,600-point k-mesh for the density of states): 3.1 min on 16 vCPUs (AMD EPYC).", "Together these used 2.6 vCPU-hours."]}}